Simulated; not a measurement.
{"formula": "Pd13Bi3", "space_group": "Amm2", "property": "electric field gradients and quadrupole couplings", "method": {"name": "r²SCAN", "program": "our DFT code", "known_error": "In our tests on 74 crystals, 83 quadrupole couplings of various elements lay typically 10% from the measured ones, and within 25% four times in five, though small ones can be far off."}, "notes": ["The gradients are for atoms at rest. Vzz is the tensor's principal value of largest size. A coupling is the size of eQVzz/h, for the isotope's tabulated quadrupole moment Q (Stone, IAEA, INDC(NDS)-0833, 2021, and for Bi arXiv:2503.19488). A site's number counts its element's sites in the structure's order. The gradients are calculated with harder PAW data than usual, which can change the gradients at elements other than Bi by about a tenth.", "Spin–orbit coupling is left out, which can move the gradients at and beside Bi. In our tests it moved some heavy elements' by next to nothing, and Bi's in Bi₂Se₃ by over half."], "caution": "Some of these results are doubtful; see the notes after them.", "structure": {"cell": {"a": 8.285, "b": 7.891, "c": 8.188}, "sites": [["Pd", "2a", 0, 0, 0], ["Pd", "2a", 0, 0, 0.49], ["Pd", "2b", 0.5, 0, 0.4937], ["Pd", "4c", 0.2452, 0, 0.2604], ["Pd", "4d", 0, 0.2409, 0.2474], ["Pd", "4e", 0.5, 0.2274, 0.7674], ["Pd", "8f", 0.2472, 0.2437, 0.9995], ["Bi", "2b", 0.5, 0, 0.0566], ["Bi", "4c", 0.2319, 0, 0.731]], "relaxed_in": "r²SCAN", "starting_structure": "a calculated one from the Alexandria database"}, "values": {"sites": {"Pd1": {"Vzz_1e21_V_per_m2": -3.47, "asymmetry": 0.65, "isotope": "105Pd", "quadrupole_coupling_size_MHz": 55.3, "highest_NQR_line_MHz": 15.5}, "Pd2": {"Vzz_1e21_V_per_m2": -5.98, "asymmetry": 0.17, "isotope": "105Pd", "quadrupole_coupling_size_MHz": 95.4, "highest_NQR_line_MHz": 28.5}, "Pd3": {"Vzz_1e21_V_per_m2": -1.48, "asymmetry": 0.53, "isotope": "105Pd", "quadrupole_coupling_size_MHz": 23.7, "highest_NQR_line_MHz": 6.76}, "Pd4": {"Vzz_1e21_V_per_m2": 5.01, "asymmetry": 0.31, "isotope": "105Pd", "quadrupole_coupling_size_MHz": 79.9, "highest_NQR_line_MHz": 23.5}, "Pd5": {"Vzz_1e21_V_per_m2": -3.94, "asymmetry": 0.14, "isotope": "105Pd", "quadrupole_coupling_size_MHz": 62.8, "highest_NQR_line_MHz": 18.8}, "Pd6": {"Vzz_1e21_V_per_m2": 6.01, "asymmetry": 0.62, "isotope": "105Pd", "quadrupole_coupling_size_MHz": 96.0, "highest_NQR_line_MHz": 27.0}, "Pd7": {"Vzz_1e21_V_per_m2": 6.88, "asymmetry": 0.66, "isotope": "105Pd", "quadrupole_coupling_size_MHz": 110, "highest_NQR_line_MHz": 30.7}, "Bi1": {"Vzz_1e21_V_per_m2": 13.7, "asymmetry": 0.18, "Vzz_axis": "along c", "isotope": "209Bi", "quadrupole_coupling_size_MHz": 140, "highest_NQR_line_MHz": 23.3}, "Bi2": {"Vzz_1e21_V_per_m2": 7.53, "asymmetry": 0.64, "Vzz_axis": "along c", "isotope": "209Bi", "quadrupole_coupling_size_MHz": 76.8, "highest_NQR_line_MHz": 12.4}}}, "ground_state": {"method": "r²SCAN", "program": "our DFT code", "energy_above_hull_meV_per_atom": 25, "magnetic_order": "none"}, "notes_on_the_results": {"notes": ["By Löwdin's projections, Bi1's p orbital along the axis of Vzz holds 0.96 electrons, and the two across it 1.04 each on average; Bi2's p orbital along the axis of Vzz holds 0.97 electrons, and the two across it 1.01 each on average. These counts move charge from anions to cations, so they compare only between sites with like neighbours, and to about 0.03 electron. In our tests an imbalance of under 0.2 electron followed the gradient poorly.", "The gradient at Pd1, Pd2, Pd3, Pd4, Pd5, Pd6 and Pd7 is what is left of large parts that cancel. In our repeats of gradients over 0.3 × 10²¹ V/m² that passed our other checks, our DFT code's and VASP's sizes differed by over a quarter at 3 of 36 sites of Pd and 12 of 55 of Pt.", "At Pd1, Pd2, Pd3, Pd4, Pd5, Pd6 and Pd7, a coarser mesh of k-points may change the gradient by up to a quarter, or by 0.04 × 10²¹ V/m² where it is small."]}, "run_times": {"this_property": ["Our DFT code, r²SCAN single point with electric field gradients, 2 runs (16 atoms, 800 eV cutoff): 73 s (360 k-points) and 2.6 min (720 k-points) on 16 vCPUs (AMD EPYC).", "Our DFT code, r²SCAN single point (16 atoms, 360 k-points): 51 s on 16 vCPUs (AMD EPYC).", "Together these used 75 vCPU-minutes."]}}